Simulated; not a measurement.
{"formula": "NbFeSb", "space_group": "F-43m", "property": "effective masses", "method": {"name": "r²SCAN without spin–orbit coupling or phonons, as the bare bands' conductivity masses, averaged over each edge's carriers at 300 K", "program": "The DFT code and BoltzTraP2 26.3.1", "known_error": "We have no test on the edges of a gap that may lie between d levels, whose masses depend strongly on the functional."}, "notes": ["The distance to the next band is the least at one k-point, among the states within 0.1 eV of the edge.", "Spin–orbit coupling splits a degenerate valence top, and in our tests on nine cubic crystals made the holes' density-of-states mass 1.8 times lighter."], "caution": "Some of these results are doubtful; see the notes after them.", "values": {"electron_mass_mₑ": 0.35, "electron_density_of_states_mass_mₑ": 0.75, "effective_density_of_conduction_states_at_300_K_per_cm3": 1.6e+19, "conduction_bottom_at": "X", "distance_to_the_next_conduction_band_eV": 0.51, "hole_mass_mₑ": 1.0, "hole_density_of_states_mass_mₑ": 4.1, "effective_density_of_valence_states_at_300_K_per_cm3": 2.1e+20, "valence_top_at": "L", "distance_to_the_next_valence_band_eV": 0.0}, "structure": {"cell": {"a": 5.925}, "sites": [["Nb", "4a", 0, 0, 0], ["Fe", "4c", 0.25, 0.25, 0.25], ["Sb", "4b", 0.5, 0.5, 0.5]], "relaxed_in": "r²SCAN", "starting_structure": "a calculated one from the Materials Project"}, "ground_state": {"method": "r²SCAN", "program": "dft", "energy_above_hull_meV_per_atom": 0, "magnetic_order": "none"}, "notes_on_the_results": {"notes": ["Two bands meet at the valence top.", "The gap of these bands, 0.74 eV, is well under HSE06's with spin–orbit coupling, 1.25, but HSE06 can overstate the gaps of such compounds, so either may be the nearer.", "The remaining notes are on the crystal's structure and ground state.", "Without spin–orbit coupling, a narrow gap in r²SCAN of a compound of Sb, Te, Hg or Tl can be too wide as well as too narrow."]}, "run_times": {"this_property": ["r²SCAN single point with band energies, 6 runs (3 atoms, 432 k-points): from 5 s (bands at 61 k-points) to 12 s (bands at 320 k-points) on 4 vCPUs, summing to 49 s.", "BoltzTraP2, band interpolation and Boltzmann transport (3 atoms, 3 bands, 392 irreducible k-points): 25 s on 4 vCPUs (Intel Xeon).", "Together these used 4.9 vCPU-minutes."]}}